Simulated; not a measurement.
{"formula": "MnGaCl5", "space_group": "C2/c", "property": "band gap", "method": {"name": "HSE06, without phonons or spin–orbit coupling", "program": "dft"}, "notes": ["Excitations within a partly filled d shell can absorb light far below this gap.", "Coordinates of k are in the reciprocal axes of the conventional cell.", "The remaining notes are on the crystal's structure and ground state.", "r²SCAN+U+rVV10 can choose the wrong magnetic order, or give one to a crystal that really has none."], "structure": {"cell": {"a": 9.655, "b": 9.168, "c": 9.329, "beta": 118.34}, "sites": [["Mn", "4a", 0, 0, 0], ["Ga", "4e", 0, 0.4043, 0.25], ["Cl", "4e", 0, 0.9258, 0.25], ["Cl", "8f", 0.0264, 0.2791, 0.4605], ["Cl", "8f", 0.2009, 0.446, 0.8408]], "relaxed_in": "r²SCAN+U+rVV10 (U = 1.7 eV on Mn)", "starting_structure": "a calculated one from the Alexandria database"}, "values": {"band_gap_eV": 4.44, "gap_type": "indirect", "valence_top_at": "zone-boundary point k = (0.5, 0.5, −0.5)", "conduction_bottom_at": "Γ", "least_direct_gap_eV": 4.6, "least_direct_gap_at": "Γ", "sizes_of_the_largest_moments_within_atomic_spheres_μB": {"Mn": 4.43}}, "ground_state": {"method": "r²SCAN+U+rVV10", "program": "dft", "energy_above_hull_meV_per_atom": 49, "band_gap_eV": 3.62, "magnetic_order": "antiferromagnetic"}, "notes_on_the_results": {"on_the_method": {"known_error": "We have no test on such salts of divalent manganese, and in our tests on ten ionic halides without moments, to which it gave 4 to 6 eV, HSE06 was 1.1 to 2.6 eV narrower than the measured band gap."}}, "run_times": {"this_property": ["HSE06 single point with band energies (14 atoms, 18 k-points, bands at 5 k-points, spin-polarised): 28 s on 16 vCPUs (Intel Xeon)."]}}